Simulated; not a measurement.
{"formula": "Ca5As3F", "space_group": "I4/mcm", "property": "dielectric response", "method": {"name": "r²SCAN perturbation theory, at 0 K", "program": "dft", "known_error": "In our tests against measurements, in r²SCAN, electronic permittivities of main-group and closed-shell compounds were typically 4% too high (65 crystals), and static ones from 20 to 40 were 16% off (20, mostly measured at room temperature)."}, "notes": ["In our tests on crystals that have gaps under 1.5 eV and no Pb or Bi, the electronic permittivity was up to 40% off.", "The indices and the reflectance, at normal incidence, hold well below the gap and above the vibrations, and the polarisability is by Clausius and Mossotti's relation. A single permittivity is a mean over directions, and the single index and the reflectance follow from the mean electronic permittivity. The principal indices are listed lowest first, and the birefringence is their spread.", "Tensors have x along a and y in the plane of a and b, and a Born tensor is that of the atom at its site's listed position, with a row for each direction of the field. An element's sites are numbered in the structure's order.", "The listed frequencies are harmonic, at Γ and transverse, with each degenerate set given once. Stability away from Γ wasn't calculated.", "The remaining notes are on the crystal's structure and ground state.", "The gap in r²SCAN is typically 20 to 30% too narrow, by our tests."], "caution": "Some of these results are doubtful; see the notes after them.", "values": {"static_permittivity": 25.2, "electronic_permittivity": 7.87, "ionic_permittivity": 17.3, "refractive_index": 2.81, "principal_refractive_indices": [2.706, 2.854, 2.854], "birefringence": 0.148, "reflectance_below_the_gap": 0.225, "electronic_polarisability_Å3_per_formula_unit": 35.7, "static_permittivity_tensor": [[27.1, 0, 0], [0, 27.1, 0], [0, 0, 21.4]], "electronic_permittivity_tensor": [[8.15, 0, 0], [0, 8.15, 0], [0, 0, 7.32]], "born_charges_e": [{"site": "Ca1", "mean": 2.27, "tensor": [[2.29, -0.03, 0], [0.03, 2.29, 0], [0, 0, 2.23]]}, {"site": "Ca2", "mean": 2.31, "tensor": [[2.35, -0.15, 0.1], [-0.15, 2.35, 0.1], [0.07, 0.07, 2.23]]}, {"site": "As1", "mean": -3.17, "tensor": [[-3.03, 0, 0], [0, -3.03, 0], [0, 0, -3.44]]}, {"site": "As2", "mean": -3.15, "tensor": [[-3.4, 0.17, 0], [0.17, -3.4, 0], [0, 0, -2.67]]}, {"site": "F", "mean": -2.04, "tensor": [[-1.86, 0, 0], [0, -1.86, 0], [0, 0, -2.39]]}], "infrared_active_frequencies_cm-1": [76, 98, 113, 125, 143, 148, 154, 185, 211, 224, 240, 303, 340], "permittivity_that_each_adds": [7.84, 3.1, 0.13, 0.04, 1.99, 0.85, 1.16, 1.09, 0.23, 0.11, 0.06, 0.45, 0.29], "other_optical_frequencies_cm-1": [49, 72, 82, 94, 103, 105, 116, 121, 124, 133, 140, 143, 152, 161, 161, 203, 211, 214, 216, 244, 294, 298, 307, 343], "highest_polar_longitudinal_frequency_cm-1": 365}, "structure": {"cell": {"a": 8.008, "c": 13.416}, "sites": [["Ca", "4c", 0, 0, 0], ["Ca", "16l", 0.1514, 0.6514, 0.137], ["As", "4a", 0, 0, 0.25], ["As", "8h", 0.3437, 0.8437, 0], ["F", "4b", 0, 0.5, 0.25]], "relaxed_in": "r²SCAN", "starting_structure": "a guess, made by putting other elements into another crystal's structure, and relaxing or resizing it with learned potentials"}, "ground_state": {"method": "r²SCAN", "program": "dft", "energy_above_hull_meV_per_atom": 0, "magnetic_order": "none"}, "notes_on_the_results": {"notes": ["The k-mesh may be coarse for the vibrations. It wasn't refined further, since a small error in their forces would change the static permittivity by under 4%.", "The least direct gap is only 1.43 eV in r²SCAN, whose gaps are usually too narrow, so the electronic permittivity and the figures that grow with it may be too large. In our tests r²SCAN's ε∞ was 7% above measurement in GaAs, but 29% in Cu₂O, whose band edge has d states.", "Of the 17.3 that the ions add to the mean permittivity, 7.84 comes from the vibration at 76 cm⁻¹ (kinetic energy 73% As and 27% Ca), 3.10 from that at 98 cm⁻¹ (67% As and 32% Ca) and 1.99 from that at 143 cm⁻¹ (60% As and 39% Ca). The polar vibrations' mean frequency, weighted by what each adds and taken over inverse squares, is 95 cm⁻¹.", "The lowest optical vibration's kinetic energy is 100% Ca, and the highest one's 76% F and 24% Ca.", "The structure's symmetry forbids piezoelectricity."]}, "run_times": {"this_property": ["r²SCAN DFPT Γ-point phonons, permittivity and Born charges with their ground state (18 atoms, 75 k-points, further k-points of its own for the field's response): 2.5 min on 16 vCPUs (Intel Xeon)."]}}